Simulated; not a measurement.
{"formula": "Ba5PtAu2O", "space_group": "Cmc2_1", "property": "electric field gradients and quadrupole couplings", "method": {"name": "r²SCAN", "program": "dft", "known_error": "These runs use's own PAW data, which differ from the ground state's."}, "notes": ["The gradients are for atoms at rest. Vzz is the tensor's principal value of largest size. A coupling is the size of eQVzz/h, for the isotope's tabulated quadrupole moment Q (Stone, IAEA, INDC(NDS)-0833, 2021). A site's number counts its element's sites in the structure's order.", "Spin–orbit coupling is left out, which can move the gradients at and beside Pt and Au. In our tests it moved some heavy elements' by next to nothing, and Bi's in Bi₂Se₃ by over half."], "caution": "Some of these results are doubtful; see the notes after them.", "values": {"sites": {"Ba1": {"Vzz_1e21_V_per_m2": -6.36, "asymmetry": 0.08, "isotope": "137Ba", "quadrupole_coupling_size_MHz": 36.3, "highest_NQR_line_MHz": 18.2}, "Ba2": {"Vzz_1e21_V_per_m2": 5.69, "asymmetry": 0.94, "isotope": "137Ba", "quadrupole_coupling_size_MHz": 32.5, "highest_NQR_line_MHz": 18.5}, "Ba3": {"Vzz_1e21_V_per_m2": -9.36, "asymmetry": 0.03, "isotope": "137Ba", "quadrupole_coupling_size_MHz": 53.4, "highest_NQR_line_MHz": 26.7}, "Ba4": {"Vzz_1e21_V_per_m2": 5.41, "asymmetry": 0.57, "isotope": "137Ba", "quadrupole_coupling_size_MHz": 30.9, "highest_NQR_line_MHz": 16.2}, "Ba5": {"Vzz_1e21_V_per_m2": -17.8, "asymmetry": 0.15, "isotope": "137Ba", "quadrupole_coupling_size_MHz": 101, "highest_NQR_line_MHz": 50.9}, "Pt": {"Vzz_1e21_V_per_m2": null}, "Au1": {"Vzz_1e21_V_per_m2": -4.76, "asymmetry": 0.77, "Vzz_axis": "at 61° to its shortest bond (to Ba)", "isotope": "197Au", "quadrupole_coupling_size_MHz": 62.9, "highest_NQR_line_MHz": 34.4}, "Au2": {"Vzz_1e21_V_per_m2": -13.6, "asymmetry": 0.47, "Vzz_axis": "at 81° to its shortest bond (to Ba)", "isotope": "197Au", "quadrupole_coupling_size_MHz": 179, "highest_NQR_line_MHz": 93.0}, "O": {"Vzz_1e21_V_per_m2": -1.06, "asymmetry": 0.57, "isotope": "17O", "quadrupole_coupling_size_MHz": 0.658, "highest_NQR_line_MHz": 0.187}}}, "structure": {"cell": {"a": 4.551, "b": 19.596, "c": 14.023}, "sites": [["Ba", "4a", 0, 0.0066, 0], ["Ba", "4a", 0, 0.1543, 0.2502], ["Ba", "4a", 0, 0.1748, 0.6173], ["Ba", "4a", 0, 0.2084, 0.9192], ["Ba", "4a", 0, 0.469, 0.2332], ["Pt", "4a", 0, 0.3091, 0.2716], ["Au", "4a", 0, 0.37, 0.5714], ["Au", "4a", 0, 0.3873, 0.9182], ["O", "4a", 0, 0.0462, 0.6537]], "relaxed_in": "r²SCAN", "starting_structure": "a calculated one from the Alexandria database"}, "ground_state": {"method": "r²SCAN", "program": "dft", "energy_above_hull_meV_per_atom": 42, "magnetic_order": "none"}, "notes_on_the_results": {"notes": ["In 10²¹ V/m², Vzz comes out as −9.17 (asymmetry 0.59) at Pt. That isn't given as a value, since it's what is left of large parts that cancel, on which our codes have disagreed.", "By Löwdin's projections in the DFT code, Au1's d orbitals hold 9.75 electrons, and dxy + dx²−y² − (dxz + dyz)/2 − dz² is 0.00, with z along the axis of Vzz; Au2's d orbitals hold 9.74 electrons, and dxy + dx²−y² − (dxz + dyz)/2 − dz² is 0.00, with z along the axis of Vzz. These counts move charge from anions to cations, so they compare only between sites with like neighbours, and to about 0.03 electron. A positive imbalance makes Vzz more positive, but uneven p orbitals, which aren't counted, often outweigh it.", "The gradient at Au1 and Au2 is less sure than the known error says. Those of linear gold(I) were 11 to 38% too small, and those of square-planar gold(III) up to 1.9 mm/s off, most of all where the measured one is near zero.", "At Ba1, Ba2, Ba3, Ba4, Ba5 and O, a coarser mesh of k-points may change the gradient by up to a quarter, or by 0.04 × 10²¹ V/m² where it is small.", "Where the asymmetry is near 1, Vzz's sign and axis say little."]}, "run_times": {"this_property": ["r²SCAN single point with electric field gradients (18 atoms, 432 k-points): 96 s on 16 vCPUs (Intel Xeon).", "r²SCAN single point with electric field gradients on a coarser k-mesh as a check (18 atoms, 180 k-points): 4.1 min on 4 vCPUs (Intel Xeon).", "r²SCAN single point (18 atoms, 180 k-points): 62 s on 16 vCPUs (Intel Xeon).", "Together these used 58 vCPU-minutes."]}}